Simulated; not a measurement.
{"material": "HfO2 with Ce on 12.5% of the cation sites, with the dopants in quasi-random arrangement 2, stress-free", "wanted": "its permittivity, stiffness and piezoelectric constants", "series": ["HfO2 with 4 Ce on cation sites, in a cell of 32 formula units, stress-free: the dopants' arrangement changes", "HfO2 with 4 X on cation sites, in a cell of 32 formula units, with the dopants in quasi-random arrangement 2, stress-free: the element X changes", "HfO2 with n Ce on cation sites, in a cell of 32 formula units, with the dopants in quasi-random arrangement 2, stress-free: the number n changes"], "method": "Plane-wave PAW DFT in our DFT code, at 0 K, in a neutral periodic cell of 32 formula units, Hf28Ce4O64, with a smooth cutoff centred at 570 eV (510 in HSE06). Structures were searched with the learned potential PET-MAD, and relaxed on the forces of r²SCAN+rVV10. The cations are in one fixed quasi-random arrangement. The search for the tetragonal phase leans against forms in which Hf and Zr lose their eighth bond, so such a form can lie lower. The cell's edges are relaxed and its angles held, but for the monoclinic one. Values in r²SCAN, PBEsol, LDA and HSE06 are each relaxed again in that functional, on its own lattice. Gaps are between the last filled and the first empty level on four k-points that include Γ, after a search for lower electronic states. Optical permittivities and Born charges are by perturbation theory, on k-points that our DFT code refines. The ions' harmonic response, the stiffness and the Berry phases are by finite differences on the k-point (¼, ¼, ¼), and in HSE06 on those four points.", "definitions": "Permittivities are relative and at fixed strain, stiffnesses are at fixed field, and piezoelectric constants are the proper ones. All are those of one domain, with no part from moving walls, hopping defects or a change of phase. Axes 1, 2 and 3 are x, y and z, which lie along or near each cell's a, b and c. In the polar phase a is the long axis, and c points along the polarisation as counted from the fluorite structure. The tetragonal phase has a cell like the fluorite's, and its fourfold axis is that of its largest shift, which is usually a. d33f is along c, with the plane across it clamped. A mean is a third of the trace. The effective polar frequency is that at which one vibration with all the Born charges' strength would give the ions' part of the permittivity. The shifts are means along axis 3, for a field or a strain along it, and linearity is tested only there. Coordinations are Hoppe's effective ones.", "known_errors": ["Mean errors of r²SCAN+rVV10 against measurements at room temperature, with marks that were set beforehand: monoclinic and polar fluorites' static permittivity, 17% on 4 values (mark 25%); bulk yttria-stabilised zirconia's static permittivity, 21% on 4 values (mark 20%) and 44% on 1 change with doping, which misses; doped tetragonal and cubic films' static permittivity, 41% on 6 values (mark 25%), which misses; yttria-stabilised zirconia's optical permittivity, 9% on 1 value (mark 10%).", "For HfO2 and its alloys alone, the sizes were off by these amounts: static permittivity −31 to +145% (8 values).", "For ZrO2 and its alloys alone, the sizes were off by these amounts: static permittivity −11 to +27% (6 values); optical permittivity +9% (1 value).", "Laboratories differ by up to about half on these permittivities. Stiffnesses, piezoelectric constants, strained films and uncompensated vacancies weren't checked against measurements.", "Against denser k-meshes, in one or two doped cells, the semilocal permittivities, stiffnesses and e33 moved by 0.2% at most, and the shears' e by under 2%, but the one k-point splits tetragonal HfO2's two equal principal values by up to 6%.", "In 16 polar cells VASP, along our DFT code's patterns of shifts, differed on average by 2.9% in the ions' part of ε33, 3.7% in e33 and 0.6% in C33.", "In 3 doped hafnias, the standard deviation between two or three quasi-random arrangements was 0 to 2% in the monoclinic phase's mean static permittivity, 1 to 5% in the polar one's, 18 to 39% in the tetragonal one's and 7 to 43% in e33.", "In 5 doped zirconias, the standard deviation between two or three quasi-random arrangements was 0 to 1% in the monoclinic phase's mean static permittivity, 1 to 10% in the polar one's, 2 to 7% in the tetragonal one's and 3 to 32% in e33."], "doubts": ["Some of these results are doubtful; see the notes after them."], "phases": {"polar orthorhombic (Pca2₁)": {"mean_static_permittivity": {"r²SCAN+rVV10": 23.5, "r²SCAN": 24.2, "PBEsol": 25.0, "LDA": 23.8, "HSE06": 23.3}, "static_permittivity_11_22_33": {"r²SCAN+rVV10": [20.7, 24.8, 24.8], "r²SCAN": [21.3, 25.9, 25.6], "PBEsol": [22.1, 26.8, 26.0], "LDA": [21.1, 25.5, 24.7], "HSE06": [20.2, 24.7, 25.0]}, "mean_optical_permittivity": {"r²SCAN+rVV10": 5.03, "r²SCAN": 5.0, "PBEsol": 5.5, "LDA": 5.52, "HSE06": 4.57}, "e33_C_per_m2": {"r²SCAN+rVV10": -1.62, "r²SCAN": -1.45, "PBEsol": -1.51, "LDA": -1.69, "HSE06": -1.43}, "e31_C_per_m2": {"r²SCAN+rVV10": -1.51, "r²SCAN": -1.77, "PBEsol": -1.42, "LDA": -1.14, "HSE06": -1.83}, "e32_C_per_m2": {"r²SCAN+rVV10": -1.54, "r²SCAN": -1.53, "PBEsol": -1.46, "LDA": -1.43, "HSE06": -1.51}, "e15_C_per_m2": {"r²SCAN+rVV10": -0.15, "r²SCAN": -0.21, "PBEsol": -0.13, "LDA": -0.05, "HSE06": -0.25}, "e24_C_per_m2": {"r²SCAN+rVV10": 0.64, "r²SCAN": 0.63, "PBEsol": 0.68, "LDA": 0.72, "HSE06": 0.55}, "d33_pm_per_V": {"r²SCAN+rVV10": -2.9, "r²SCAN": -2.1, "PBEsol": -2.7, "LDA": -3.4, "HSE06": -2.0}, "d31_pm_per_V": {"r²SCAN+rVV10": -2.2, "r²SCAN": -3.5, "PBEsol": -2.2, "LDA": -0.8, "HSE06": -3.9}, "d32_pm_per_V": {"r²SCAN+rVV10": -2.0, "r²SCAN": -1.9, "PBEsol": -2.0, "LDA": -2.0, "HSE06": -1.7}, "d15_pm_per_V": {"r²SCAN+rVV10": -1.7, "r²SCAN": -2.6, "PBEsol": -1.6, "LDA": -0.6, "HSE06": -3.1}, "d24_pm_per_V": {"r²SCAN+rVV10": 7.0, "r²SCAN": 7.0, "PBEsol": 8.1, "LDA": 8.1, "HSE06": 6.0}, "d33f_pm_per_V": {"r²SCAN+rVV10": -4.28, "r²SCAN": -3.78, "PBEsol": -4.1, "LDA": -4.45, "HSE06": -3.61}, "C11_C22_C33_GPa": {"r²SCAN+rVV10": [379, 397, 382], "r²SCAN": [356, 395, 386], "PBEsol": [363, 381, 369], "LDA": [398, 401, 382], "HSE06": [352, 407, 398]}, "C23_C13_C12_GPa": {"r²SCAN+rVV10": [136, 120, 156], "r²SCAN": [134, 111, 145], "PBEsol": [133, 120, 151], "LDA": [143, 136, 170], "HSE06": [136, 107, 142]}, "C44_C55_C66_GPa": {"r²SCAN+rVV10": [92, 88, 125], "r²SCAN": [90, 82, 119], "PBEsol": [85, 81, 117], "LDA": [89, 89, 126], "HSE06": [92, 80, 119]}, "Hill_bulk_and_shear_moduli_GPa": {"r²SCAN+rVV10": [220, 109], "r²SCAN": [213, 106], "PBEsol": [213, 102], "LDA": [231, 108], "HSE06": [213, 107]}, "gap_eV": {"r²SCAN+rVV10": 2.31, "r²SCAN": 2.27, "PBEsol": 2.02, "LDA": 2.08, "HSE06": 4.01}, "lattice_constants_A": {"r²SCAN+rVV10": [5.272, 5.077, 5.098], "r²SCAN": [5.289, 5.09, 5.114], "PBEsol": [5.266, 5.076, 5.096], "LDA": [5.219, 5.038, 5.052], "HSE06": [5.285, 5.088, 5.112]}, "what_explains_them_in_r²SCAN+rVV10": {"volume_per_cation_site_A3": 34.12, "density_g_per_cm3": 10.011, "by_element": {"Ce": {"coordination": 6.7, "bond_A": 2.263, "bader_charge_e": 2.41, "mean_born_charge_e": 5.48, "shift_against_O_pm_per_MV_per_cm": 1.14, "shift_against_O_pm_per_percent_of_strain": -1.92}, "Hf": {"coordination": 6.8, "bond_A": 2.136, "bader_charge_e": 2.73, "mean_born_charge_e": 5.27, "shift_against_O_pm_per_MV_per_cm": 0.78, "shift_against_O_pm_per_percent_of_strain": -1.06}, "O": {"coordination": 3.4, "bond_A": 2.146, "bader_charge_e": -1.35, "mean_born_charge_e": -2.65}}, "largest_shear_stress_that_the_held_shape_leaves_GPa": 0.5, "anions'_mean_polar_shift_A": 0.273, "effective_polar_frequency_per_cm": 294, "ions'_part_of_the_permittivity_33": {"linear": 19.9, "between fields of ±1 MV/cm": 19.9}, "with_the_ions_clamped": {"e33_C_per_m2": 0.62, "C33_GPa": 434}, "ions'_part_of_e33_C_per_m2": {"linear": -2.24, "between strains of ±0.5%": -2.25}}}, "tetragonal (P4₂/nmc)": {"mean_static_permittivity": {"r²SCAN+rVV10": 37.1, "r²SCAN": 37.0, "PBEsol": 39.0, "LDA": 41.1, "HSE06": 36.0}, "static_permittivity's_principal_values": {"r²SCAN+rVV10": [22.0, 37.8, 51.6], "r²SCAN": [22.0, 38.4, 50.6], "PBEsol": [23.6, 40.1, 53.2], "LDA": [23.7, 40.6, 58.8], "HSE06": [21.0, 38.0, 48.9]}, "mean_optical_permittivity": {"r²SCAN+rVV10": 5.05, "r²SCAN": 5.03, "PBEsol": 5.53, "LDA": 5.57, "HSE06": 4.59}, "Hill_bulk_and_shear_moduli_GPa": {"r²SCAN+rVV10": [196, 66]}, "gap_eV": {"r²SCAN+rVV10": 2.32, "r²SCAN": 2.28, "PBEsol": 2.06, "LDA": 2.11, "HSE06": 3.98}, "lattice_constants_A": {"r²SCAN+rVV10": [5.208, 5.111, 5.118], "r²SCAN": [5.233, 5.123, 5.13], "PBEsol": [5.198, 5.107, 5.114], "LDA": [5.137, 5.068, 5.071], "HSE06": [5.227, 5.117, 5.124]}, "share_of_Hf_and_Zr_with_eight_bonds_of_those_that_vacancies_allow": {"r²SCAN+rVV10": 0.39, "r²SCAN": 0.32, "PBEsol": 0.39, "LDA": 0.5, "HSE06": 0.39}, "what_explains_them_in_r²SCAN+rVV10": {"volume_per_cation_site_A3": 34.06, "density_g_per_cm3": 10.029, "by_element": {"Ce": {"coordination": 7.6, "bond_A": 2.306, "bader_charge_e": 2.42, "mean_born_charge_e": 5.34, "shift_against_O_pm_per_MV_per_cm": 3.37}, "Hf": {"coordination": 6.6, "bond_A": 2.135, "bader_charge_e": 2.73, "mean_born_charge_e": 5.3, "shift_against_O_pm_per_MV_per_cm": 2.44}, "O": {"coordination": 3.3, "bond_A": 2.152, "bader_charge_e": -1.35, "mean_born_charge_e": -2.65}}, "largest_shear_stress_that_the_held_shape_leaves_GPa": 0.6, "anions'_mean_tetragonal_shift_along_a_b_c_A": [0.26, 0.06, 0.04], "effective_polar_frequency_per_cm": 222, "ions'_part_of_the_permittivity_33": {"linear": 44.9, "between fields of ±1 MV/cm": 66.1}}}, "monoclinic (P2₁/c)": {"mean_static_permittivity": {"r²SCAN+rVV10": 19.2, "r²SCAN": 19.7, "PBEsol": 20.1, "LDA": 19.2, "HSE06": 18.8}, "static_permittivity's_principal_values": {"r²SCAN+rVV10": [16.1, 19.8, 21.7], "r²SCAN": [16.7, 20.1, 22.3], "PBEsol": [17.0, 20.6, 22.8], "LDA": [16.1, 19.7, 21.8], "HSE06": [16.1, 19.2, 21.0]}, "mean_optical_permittivity": {"r²SCAN+rVV10": 4.84, "r²SCAN": 4.8, "PBEsol": 5.26, "LDA": 5.29, "HSE06": 4.4}, "Hill_bulk_and_shear_moduli_GPa": {"r²SCAN+rVV10": [166, 84]}, "gap_eV": {"r²SCAN+rVV10": 2.33, "r²SCAN": 2.29, "PBEsol": 2.04, "LDA": 2.11, "HSE06": 4.01}, "lattice_constants_A": {"r²SCAN+rVV10": [5.327, 5.154, 5.22], "r²SCAN": [5.369, 5.179, 5.21], "PBEsol": [5.335, 5.16, 5.21], "LDA": [5.274, 5.112, 5.179], "HSE06": [5.366, 5.185, 5.202]}, "what_explains_them_in_r²SCAN+rVV10": {"angles_deg": [90.0, 90.0, 99.0], "volume_per_cation_site_A3": 35.39, "density_g_per_cm3": 9.651, "by_element": {"Ce": {"coordination": 6.7, "bond_A": 2.25, "bader_charge_e": 2.41, "mean_born_charge_e": 5.46, "shift_against_O_pm_per_MV_per_cm": 0.64}, "Hf": {"coordination": 6.7, "bond_A": 2.132, "bader_charge_e": 2.72, "mean_born_charge_e": 5.21, "shift_against_O_pm_per_MV_per_cm": 0.55}, "O": {"coordination": 3.4, "bond_A": 2.144, "bader_charge_e": -1.34, "mean_born_charge_e": -2.62}}, "largest_shear_stress_that_the_held_shape_leaves_GPa": 0.3, "effective_polar_frequency_per_cm": 328, "ions'_part_of_the_permittivity_33": {"linear": 14.8, "between fields of ±1 MV/cm": 14.9}}}}, "changes": {"from": "HfO2 with Ce on 12.5% of the cation sites, stress-free", "the polar phase's mean static permittivity": {"r²SCAN+rVV10": 0.0, "r²SCAN": -0.1, "PBEsol": 0.0, "LDA": 0.0, "HSE06": -0.1, "methods_agree_on_the_sign": "too close to tell"}, "the polar phase's e33, in C/m²": {"r²SCAN+rVV10": -0.05, "r²SCAN": -0.03, "PBEsol": -0.04, "LDA": -0.09, "HSE06": 0.0, "methods_agree_on_the_sign": "too close to tell"}, "the polar phase's d33 with its plane clamped, in pm/V": {"r²SCAN+rVV10": -0.21, "r²SCAN": -0.12, "PBEsol": -0.17, "LDA": -0.33, "HSE06": -0.02, "methods_agree_on_the_sign": "too close to tell"}, "the tetragonal phase's mean static permittivity": {"r²SCAN+rVV10": 10.8, "r²SCAN": 9.6, "PBEsol": 10.5, "LDA": 14.3, "HSE06": 9.1, "methods_agree_on_the_sign": "yes", "note": "In at least one method the other case's tetragonal cell is far from its pure phase."}, "the monoclinic phase's mean static permittivity": {"r²SCAN+rVV10": 0.1, "r²SCAN": 0.1, "PBEsol": 0.0, "LDA": 0.0, "HSE06": 0.1, "methods_agree_on_the_sign": "too close to tell"}}, "r²SCAN+rVV10_structure_of_the_polar_phase": {"cell_A": [[10.545, 0.0, 0.0], [0.0, 10.155, 0.0], [0.0, 0.0, 10.196]], "fractional_positions": {"Ce": "0.9944 0.0005 0.9893; 0.0120 0.7488 0.7419; 0.7626 0.9966 0.2490; 0.7575 0.4943 0.7489", "Hf": "0.9861 0.9939 0.4996; 0.0179 0.7576 0.2497; 0.9858 0.4861 0.0071; 0.9851 0.4886 0.4948; 0.0174 0.2612 0.7488; 0.0198 0.2637 0.2551; 0.7601 0.9930 0.7458; 0.7345 0.7584 0.0045; 0.7336 0.7607 0.4977; 0.7657 0.4918 0.2494; 0.7306 0.2610 0.9995; 0.7327 0.2583 0.5006; 0.4824 0.9899 0.0020; 0.4816 0.9907 0.5011; 0.5152 0.7604 0.7527; 0.5144 0.7554 0.2494; 0.4832 0.4911 0.0019; 0.4833 0.4908 0.5024; 0.5122 0.2525 0.7500; 0.5143 0.2617 0.2523; 0.2675 0.9885 0.7514; 0.2668 0.9925 0.2508; 0.2366 0.7541 0.0023; 0.2376 0.7586 0.4954; 0.2696 0.4883 0.7505; 0.2685 0.4928 0.2524; 0.2357 0.2611 0.0027; 0.2355 0.2571 0.5013", "O": "0.8555 0.8607 0.8736; 0.8767 0.8640 0.6194; 0.8752 0.8488 0.3782; 0.8818 0.8459 0.1248; 0.9362 0.5780 0.8314; 0.8332 0.6019 0.5679; 0.9373 0.5851 0.3135; 0.8148 0.5851 0.0671; 0.8732 0.3416 0.8815; 0.8849 0.3535 0.6217; 0.8657 0.3581 0.3773; 0.8837 0.3549 0.1307; 0.9301 0.0883 0.7933; 0.8123 0.0885 0.5571; 0.9415 0.0956 0.3233; 0.8190 0.0970 0.0605; 0.6124 0.8996 0.8743; 0.6304 0.8907 0.6248; 0.6088 0.8855 0.3802; 0.6269 0.8870 0.1215; 0.6811 0.6710 0.8285; 0.5785 0.6489 0.5807; 0.6860 0.6612 0.3195; 0.5680 0.6543 0.0744; 0.6072 0.3841 0.8805; 0.6253 0.3842 0.6215; 0.6159 0.4009 0.3752; 0.6326 0.3929 0.1266; 0.6807 0.1607 0.8195; 0.5669 0.1532 0.5742; 0.6798 0.1733 0.3253; 0.5701 0.1530 0.0790; 0.3695 0.8518 0.8755; 0.3843 0.8546 0.6247; 0.3653 0.8577 0.3734; 0.3849 0.8551 0.1254; 0.4386 0.5868 0.8219; 0.3219 0.5922 0.5731; 0.4337 0.5918 0.3259; 0.3205 0.5892 0.0748; 0.3642 0.3533 0.8744; 0.3828 0.3537 0.6249; 0.3678 0.3565 0.3760; 0.3841 0.3551 0.1253; 0.4286 0.0894 0.8240; 0.3177 0.0913 0.5748; 0.4355 0.0908 0.3228; 0.3162 0.0902 0.0717; 0.1317 0.8876 0.8716; 0.1373 0.8964 0.6187; 0.1179 0.8960 0.3736; 0.1412 0.8864 0.1291; 0.1907 0.6501 0.8262; 0.0774 0.6543 0.5540; 0.1874 0.6610 0.3159; 0.0676 0.6585 0.0677; 0.1186 0.3909 0.8784; 0.1347 0.3940 0.6272; 0.1208 0.3954 0.3773; 0.1367 0.3991 0.1288; 0.1744 0.1500 0.8314; 0.0694 0.1620 0.5689; 0.1877 0.1614 0.3231; 0.0726 0.1717 0.0819"}}, "notes_on_the_results": {"doubts": ["In every method the tetragonal cell has distorted with the cell's own period, and only 32 to 50% of the Hf and Zr that could have eight bonds keep them. That can halve its permittivity.", "The tetragonal phase's ions don't respond linearly to fields of ±1 MV/cm in r²SCAN+rVV10, so its linear values may hold only for much smaller ones."]}, "run_times": ["one phase's search with PET-MAD, and its r²SCAN+rVV10 relaxations in our DFT code, 3 runs (96 atoms): 242 to 528 s each on 4 vCPUs (AMD EPYC).", "one phase's search with PET-MAD, and its r²SCAN+rVV10 relaxations in our DFT code, 3 runs (96 atoms): 178 to 581 s each on 8 vCPUs (AMD EPYC).", "r²SCAN+rVV10 relaxations and responses to fields and strains, for 3 phases, in our DFT code (96 atoms): 5,586 s on 16 vCPUs (AMD EPYC).", "the phases relaxed again in r²SCAN, in our DFT code, with steps from PET-MAD (96 atoms): 204 s on 8 vCPUs (AMD EPYC).", "r²SCAN relaxations and responses to fields and strains, for 3 phases, in our DFT code (96 atoms): 2,574 s on 16 vCPUs (AMD EPYC).", "the phases relaxed again in PBEsol, in our DFT code, with steps from PET-MAD (96 atoms): 130 s on 8 vCPUs (AMD EPYC).", "PBEsol relaxations and responses to fields and strains, for 3 phases, in our DFT code (96 atoms): 5,086 s on 16 vCPUs (Intel Xeon).", "the phases relaxed again in LDA, in our DFT code, with steps from PET-MAD (96 atoms): 299 s on 8 vCPUs (AMD EPYC).", "LDA relaxations and responses to fields and strains, for 3 phases, in our DFT code (96 atoms): 1,905 s on 16 vCPUs (AMD EPYC).", "HSE06 relaxations and responses to fields and strains, for 3 phases, in our DFT code (96 atoms): 533 s on one H200."]}